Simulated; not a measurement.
{"formula": "La4Ti5O2S12", "space_group": "Amm2", "property": "band gap", "method": {"name": "HSE06, without phonons or spin–orbit coupling", "program": "dft", "known_error": "In our tests on seven magnetic oxides of Ti or V, HSE06's gap was 0.9 to 2.2 eV wider than the measured one."}, "notes": ["The least direct gap is taken within one spin.", "HSE06 can hold up moments and open a false gap in a compound that is really a metal, as many with one d electron or a mixed valence are.", "Coordinates of k are in the reciprocal axes of the conventional cell.", "The remaining notes are on the crystal's structure and ground state.", "r²SCAN can choose the wrong magnetic order, or give one to a crystal that really has none."], "structure": {"cell": {"a": 8.514, "b": 14.59, "c": 14.628}, "sites": [["La", "4c", 0.2592, 0, 0], ["La", "4c", 0.2667, 0, 0.4214], ["La", "8f", 0.2643, 0.2082, 0.2155], ["Ti", "2a", 0, 0, 0.2267], ["Ti", "2a", 0, 0, 0.7199], ["Ti", "4d", 0, 0.1804, 0.5409], ["Ti", "4e", 0.5, 0.1017, 0.611], ["Ti", "4e", 0.5, 0.1034, 0.8152], ["Ti", "4e", 0.5, 0.2471, 0.962], ["O", "2b", 0.5, 0, 0.5235], ["O", "2b", 0.5, 0, 0.8993], ["O", "4e", 0.5, 0.1889, 0.7114], ["S", "2a", 0, 0, 0.5479], ["S", "2a", 0, 0, 0.8739], ["S", "4c", 0.27, 0, 0.2116], ["S", "4c", 0.318, 0, 0.7102], ["S", "4d", 0, 0.1276, 0.3484], ["S", "4d", 0, 0.1378, 0.087], ["S", "4d", 0, 0.1649, 0.7013], ["S", "4e", 0.5, 0.131, 0.0806], ["S", "4e", 0.5, 0.1312, 0.3448], ["S", "8f", 0.2823, 0.1708, 0.882], ["S", "8f", 0.2851, 0.1736, 0.5375]], "relaxed_in": "r²SCAN", "starting_structure": "a calculated one from the Materials Project"}, "values": {"band_gap_eV": 1.06, "gap_type": "indirect", "valence_top_at": "zone-boundary point k = (0.5, 0, 0)", "conduction_bottom_at": "zone-boundary point k = (0.5, 0, 1)", "least_direct_gap_eV": 1.19, "least_direct_gap_at": "zone-boundary point k = (0.5, 0, 0)"}, "ground_state": {"method": "r²SCAN", "program": "dft", "energy_above_hull_meV_per_atom": 18, "band_gap_eV": 0.15, "magnetic_order": "ferromagnetic"}, "notes_on_the_results": {"notes": ["Both edges belong to the majority spin.", "The remaining notes are on the crystal's structure and ground state.", "The crystal's relaxation began in space group Pm with 46 atoms in the primitive cell, and ended within 0.03 Å of the higher symmetry of space group Amm2."]}, "run_times": {"this_property": ["HSE06 single point with band energies (46 atoms, 12 k-points, bands at 8 k-points, spin-polarised): 3.4 min on 32 vCPUs (AMD EPYC)."]}}